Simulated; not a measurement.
{"formula": "Rb2Mo3As3", "space_group": "P-6m2", "property": "Bader charges", "method": {"name": "r²SCAN+rVV10, with Bader's analysis of the density", "program": "our DFT code", "known_error": "In our tests on over 100 crystals, our DFT code's and VASP's mean charges of an element differed by 0.01 e in the median, and by about 0.3 e at most, in perchlorates, where our DFT code's match a calculation with all the electrons."}, "notes": ["A Bader charge is not an oxidation state: in a salt it's usually smaller, and in an alloy it also counts how the atoms share the space.", "Our own script averages the atoms' charges, and gives any maximum of the density on a bond between two like atoms of a non-metal or metalloid to those atoms.", "Electrons between the atoms, as in an electride, count as an atom's unless the density has a maximum there."], "values": {"mean_charges_e": {"Rb": 0.75, "Mo": 0.53, "As": -1.03}, "mean_basin_volumes_Å3": {"Rb": 30.1, "Mo": 15.4, "As": 33.8}}, "structure": {"cell": {"a": 10.403, "c": 4.432}, "sites": [["Rb", "1a", 0, 0, 0], ["Rb", "3k", 0.2053, 0.7947, 0.5], ["Mo", "3j", 0.7577, 0.2423, 0], ["Mo", "3k", 0.5804, 0.4196, 0.5], ["As", "3j", 0.4988, 0.5012, 0], ["As", "3k", 0.8362, 0.1638, 0.5]], "relaxed_in": "r²SCAN+rVV10", "starting_structure": "a calculated one from the Open Quantum Materials Database"}, "ground_state": {"method": "r²SCAN+rVV10", "program": "our DFT code", "energy_above_hull_meV_per_atom": 0, "magnetic_order": "none"}, "run_times": {"this_property": ["Our DFT code, r²SCAN+rVV10 single point with Bader charges (16 atoms, 275 k-points): 32 s on 16 vCPUs (AMD EPYC)."]}}